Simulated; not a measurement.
{"formula": "AgReO4", "space_group": "I4_1/a", "property": "band gap", "method": {"name": "HSE06, without phonons or spin–orbit coupling, but for the values that name the coupling", "program": "dft", "known_error": "In our tests on 25 oxides of early transition metals to which it gave 2 to 4 eV, HSE06 missed the measured gap, mostly an edge of absorption, by 0.4 eV on average, and was usually too wide."}, "notes": ["HSE06's band edges were sought on its k-mesh, at points where the ground state's bands lie at or near their edges, and where its own levels pointed to a narrower gap. So a place that symmetry doesn't fix is usually taken from those bands, and is only rough.", "The change that spin–orbit coupling makes to the gap is from HSE06 made self-consistent with it.", "Coordinates of k are in the reciprocal axes of the conventional cell."], "values": {"band_gap_eV": 3.61, "gap_type": "indirect", "valence_top_at": "near k = (0.16, 0.35, 0)", "conduction_bottom_at": "near k = (0, 0, 0.56)", "least_direct_gap_eV": 3.74, "least_direct_gap_at": "near k = (0, 0, 0.67)", "band_gap_with_spin_orbit_eV": 3.54, "least_direct_gap_with_spin_orbit_eV": 3.66}, "structure": {"origin_choice": 2, "cell": {"a": 5.366, "c": 11.583}, "sites": [["Ag", "4a", 0, 0.25, 0.125], ["Re", "4b", 0, 0.25, 0.625], ["O", "16f", 0.1361, 0.02, 0.7097]], "relaxed_in": "r²SCAN", "starting_structure": "a measured one from the Crystallography Open Database"}, "ground_state": {"method": "r²SCAN", "program": "dft", "energy_above_hull_meV_per_atom": 0, "band_gap_eV": 2.45, "band_gap_with_spin_orbit_eV": 2.37, "magnetic_order": "none"}, "run_times": {"this_property": ["HSE06 single point with band energies, 2 runs (12 atoms): 9 s (3×3×3 k-mesh, bands at 2 k-points) and 17 s (75 k-points, bands at 6 k-points) on 16 vCPUs (AMD EPYC).", "HSE06+SOC single point with band energies (12 atoms, 3×3×3 k-mesh, bands at 2 k-points): 44 s on 16 vCPUs (AMD EPYC).", "Together these used 19 vCPU-minutes."]}}